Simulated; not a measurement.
{"formula": "BiTeI", "space_group": "P3m1", "property": "the electronic and static permittivities, Born charges and optical vibrations at Γ", "method": {"name": "a repeat of the dielectric response, starting from the crystal as relaxed in r²SCAN+rVV10", "program": "VASP 6.6.1", "run_in": "r²SCAN+rVV10", "the_first_calculation_was_run_in": "r²SCAN+rVV10", "as_run": ["VASP calculated the response to a field from finite fields, and the vibrations at Γ from displacements in r²SCAN+rVV10, for the crystal as our DFT code relaxed it."], "by_quantity": ["birefringence: r²SCAN+rVV10, of the electrons alone, at long wavelengths; in size", "refractive index: r²SCAN+rVV10, of the electrons alone, at long wavelengths"], "the_first_calculation_in_general": "Perturbation theory gives the electronic permittivity and, except in most magnets, the Born charges. Where it can't take the ground state's functional, another stands in. Harmonic vibrations give the ions' part. Against measurements, r²SCAN's electronic permittivity was typically 5% off (HSE06's 2%), at worst 31% high or 66% low, and the top frequency 3%. Across 120 crystals, r²SCAN's static permittivity was typically 4% off below 20, and 21% above. Our DFT code gives the electrons' response and force constants. A repeat uses VASP. Our own scripts take slopes where runs give only forces or Berry phases, impose symmetry and sum rules, find the modes, and apply Gonze and Lee's formulas.", "caveats": ["VASP's response to a field is on a fixed k-mesh, and unlike our DFT code's has no test of its own error.", "It is sometimes given in P3, a subgroup of this structure's P3m1."]}, "notes": ["VASP calculated the response to a field from finite fields, and the vibrations at Γ from displacements in r²SCAN+rVV10, for the crystal as our DFT code relaxed it.", "VASP's response to a field is on a fixed k-mesh, and unlike our DFT code's has no test of its own error. We set its finite fields up to 2.5 times as strong as those from which VASP warns of tunnelling."], "values": {"electronic_permittivity": 10.58, "static_permittivity": 25.6, "refractive_index": 3.252, "birefringence": 0.749, "lowest_optical_vibration_at_Γ_in_cm⁻¹": 61, "highest_vibration_at_Γ_without_the_longitudinal_shift_in_cm⁻¹": 153, "highest_vibration_at_Γ_with_the_longitudinal_shift_in_cm⁻¹": 156}, "structure": {"cell": {"a": 4.357, "c": 7.012}, "sites": [["Bi", "1a", 0, 0, 0], ["Te", "1b", "1/3", "2/3", 0.2426], ["I", "1c", "2/3", "1/3", 0.7005]], "relaxed_in": "r²SCAN+rVV10", "starting_structure": "a calculated one from the Materials Project"}, "notes_on_the_results": {"notes": ["Electronic permittivity ε∞, with the ions held: 12.13 in the plane of a and b and 7.47 along c, with a mean of 10.58. Well below the gap and above the vibrations, the mean gives a refractive index of 3.252, and the birefringence is 0.749, with the lower index for a field along c.", "Born charges in e, as means over directions: Bi +4.25 (principal values +1.74, +5.50 and +5.50), Te −1.87 (principal values −2.77, −2.77 and −0.06), I −2.38 (principal values −2.72, −2.72 and −1.68). For a shift and a field along c they are +1.74, −0.06 and −1.68.", "Static permittivity, with the ions free and the cell held: 34.1 in the plane of a and b and 8.75 along c, with a mean of 25.6. Of the 15.1 that the ions add to the mean, 12.2 comes from the vibration at 61 cm⁻¹ (kinetic energy 66% I and 34% Bi) and 2.41 from that at 109 cm⁻¹ (72% Te and 21% Bi). The polar vibrations' mean frequency, weighted by what each adds and taken over inverse squares, is 66 cm⁻¹.", "Optical vibrations at Γ, without the longitudinal shift, in cm⁻¹: 61* (×2), 101*, 109* (×2), 153*. Those marked * are infrared-active. The lowest one's kinetic energy is 66% I and 34% Bi, and the highest one's 52% Te and 46% Bi. With the field that a long polar wave brings, the highest frequency in any direction is 156 cm⁻¹, and that vibration's kinetic energy is 49% Bi and 47% Te."]}, "run_times": {"this_calculation": ["VASP, r²SCAN+rVV10 finite-field permittivity and Born charges with their ground state (3 atoms, 245 k-points): 50 min on 16 vCPUs (AMD EPYC).", "VASP, r²SCAN+rVV10 forces in one displaced cell for Γ phonons, 6 runs (3 atoms, 144 k-points): 46 to 74 s each on 16 vCPUs, summing to 5.7 min.", "Together these used 15 vCPU-hours."]}}